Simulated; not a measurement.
{"formula": "FeAlTiO5", "space_group": "Cmc2_1", "property": "electronic permittivity and Born charges", "method": {"name": "HSE06 perturbation theory, with the ions held, on the structure from r²SCAN+U (U = 2.5 eV on Fe and 1.4 eV on Ti), in its magnetic order and averaged over that order's domains", "program": "dft", "known_error": "In our tests of HSE06 on 15 magnetic insulators, beside four in which it gave no value or didn't finish, the electronic permittivity was typically 6% from the measured one, and no crystal's mean error was much over 10%, except in two compounds of Eu, whose values were 20 and 51% too high."}, "notes": ["The indices and the reflectance, at normal incidence, hold well below the gap and above the vibrations, and the polarisability is by Clausius and Mossotti's relation. A single permittivity is a mean over directions, and the single index and the reflectance follow from the mean electronic permittivity. The principal indices are listed lowest first, and the birefringence is their spread.", "Tensors have x along a and y in the plane of a and b, and a Born tensor is that of the atom at its site's listed position, with a row for each direction of the field. An element's sites are numbered in the structure's order.", "The structure's stability wasn't tested in HSE06.", "The remaining notes are on the crystal's structure and ground state.", "In our tests on oxides, the gap in r²SCAN with a U missed measured ones by 0.5 eV on average, and was about as often too wide as too narrow.", "r²SCAN+U can choose the wrong magnetic order, or give one to a crystal that really has none."], "structure": {"cell": {"a": 3.699, "b": 9.676, "c": 9.662}, "sites": [["Fe", "4a", 0, 0.1381, 0], ["Al", "4a", 0, 0.1886, 0.3215], ["Ti", "4a", 0, 0.1321, 0.6359], ["O", "4a", 0, 0.0482, 0.1908], ["O", "4a", 0, 0.0537, 0.4549], ["O", "4a", 0, 0.2558, 0.8159], ["O", "4a", 0, 0.3039, 0.4912], ["O", "4a", 0, 0.314, 0.1575]], "relaxed_in": "r²SCAN+U (U = 2.5 eV on Fe and 1.4 eV on Ti)", "starting_structure": "a calculated one from the Materials Project"}, "values": {"electronic_permittivity": 4.35, "refractive_index": 2.08, "principal_refractive_indices": [2.006, 2.121, 2.126], "birefringence": 0.119, "reflectance_below_the_gap": 0.124, "electronic_polarisability_Å3_per_formula_unit": 10.9, "electronic_permittivity_tensor": [[4.5, 0, 0], [0, 4.52, 0], [0, 0, 4.03]], "born_charges_e": [{"site": "Fe", "mean": 3.52, "tensor": [[3.75, 0, 0], [0, 3.83, -0.28], [0, -0.64, 2.98]]}, {"site": "Al", "mean": 3.3, "tensor": [[2.84, 0, 0], [0, 3.29, 0.04], [0, -0.08, 3.77]]}, {"site": "Ti", "mean": 4.96, "tensor": [[5.4, 0, 0], [0, 5.29, 0.28], [0, 0.48, 4.2]]}, {"site": "O1", "mean": -2.26, "tensor": [[-1.01, 0, 0], [0, -3.73, -0.25], [0, -0.44, -2.04]]}, {"site": "O2", "mean": -2.16, "tensor": [[-0.98, 0, 0], [0, -2.87, -0.26], [0, -0.15, -2.63]]}, {"site": "O3", "mean": -2.37, "tensor": [[-2.35, 0, 0], [0, -1.79, -0.2], [0, -0.21, -2.98]]}, {"site": "O4", "mean": -2.38, "tensor": [[-3.26, 0, 0], [0, -2.15, 0.4], [0, 0.13, -1.74]]}, {"site": "O5", "mean": -2.61, "tensor": [[-4.39, 0, 0], [0, -1.87, -0.12], [0, 0.05, -1.56]]}]}, "ground_state": {"method": "r²SCAN+U", "program": "dft", "energy_above_hull_meV_per_atom": 37, "magnetic_order": "antiferromagnetic"}, "run_times": {"this_property": ["HSE06 single point (32 atoms, 12 k-points, spin-polarised): 43 s on 16 vCPUs (Intel Xeon).", "HSE06 DFPT permittivity and Born charges with their ground state (32 atoms, 12 k-points, further k-points of its own for the field's response, spin-polarised): 5.5 min on 32 vCPUs (Intel Xeon).", "Together these used 3.1 vCPU-hours."]}}